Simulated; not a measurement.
{"formula": "Ir2Ge3", "space_group": "R-3c", "property": "plasma frequency and Fermi velocity", "method": {"name": "r²SCAN", "program": "The DFT code and BoltzTraP2 26.3.1", "known_error": "In our tests on 28 metals, its plasma frequencies missed the measured ones by 13% in the median and were mostly too high, most of all in the magnets Fe and FeSn, at 1.7 and 2.6 times the measured."}, "notes": ["BoltzTraP2 interpolated the bands from 891 irreducible k-points. The sums over the Fermi surface are at 300 K, without spin–orbit coupling. The plasma frequency is Drude's, unscreened. All electrons are taken to have one mean free path λ, which isn't calculated. Correlations that make electrons heavier are left out."], "values": {"plasma_frequency_eV": 3.34, "rms_fermi_velocity_1e5_m_per_s": 3.33, "resistivity_times_mean_free_path_1e-16_ohm_m2": 17.9, "lowest_plasma_frequency_eV": 2.66, "highest_plasma_frequency_eV": 3.64, "resistivity_times_mean_free_path_along_best_axis_1e-16_ohm_m2": 16.2, "resistivity_times_mean_free_path_along_worst_axis_1e-16_ohm_m2": 22.4}, "structure": {"cell": {"a": 6.153, "c": 16.484}, "sites": [["Ir", "12c", 0, 0, 0.1656], ["Ge", "18e", 0.3486, 0, 0.25]], "relaxed_in": "r²SCAN", "starting_structure": "a calculated one from the Alexandria database"}, "ground_state": {"method": "r²SCAN", "program": "dft", "energy_above_hull_meV_per_atom": 79, "magnetic_order": "none"}, "notes_on_the_results": {"notes": ["The plasma frequency is 3.64 eV in the ab plane and 2.66 along c, with a root mean square of 3.34. On their own k-mesh, these sums have 0.69 states per eV and atom at the Fermi level.", "The resistivity times λ is 16.2 × 10⁻¹⁶ Ω m² in the ab plane and 22.4 along c, with a harmonic mean of 17.9."]}, "run_times": {"this_property": ["r²SCAN single point with band energies (10 atoms, 320 k-points, bands at 49 k-points): 14 s on 4 vCPUs (AMD EPYC).", "r²SCAN single point with band energies, 6 runs (10 atoms, 320 k-points): from 13 s (bands at 146 k-points) to 26 s (bands at 891 k-points) on 16 vCPUs (AMD EPYC), summing to 1.8 min.", "BoltzTraP2, band interpolation and Boltzmann transport, 4 runs (10 atoms, 4 bands): from 4 s (49 irreducible k-points) to 8 s (891 irreducible k-points) on 4 vCPUs (AMD EPYC), summing to 22 s.", "Together these used 31 vCPU-minutes."]}}